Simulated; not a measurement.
{"formula": "Ag2PbHgCl6", "space_group": "R3", "property": "effective masses", "method": {"name": "r²SCAN+rVV10 without spin–orbit coupling or phonons, as the bare bands' conductivity masses, averaged over each edge's carriers at 300 K", "program": "The DFT code and BoltzTraP2 26.3.1", "known_error": "In our tests against HSE06 with spin–orbit coupling, r²SCAN's mean masses were 8% off for the electrons of 12 semiconductors and 13% off for the holes of nine, which were mostly too light."}, "notes": ["A carrier's mass is the harmonic mean over directions.", "The distance to the next band is the least at one k-point, among the states within 0.1 eV of the edge.", "Spin–orbit coupling on its heavy atoms can change the masses markedly.", "Coordinates of k are in the reciprocal axes of the conventional cell.", "The remaining notes are on the crystal's structure and ground state.", "r²SCAN+rVV10 puts Cu's and Ag's filled d levels too high, so such a compound's gap is typically 1 to 2 eV too narrow, and can close."], "caution": "Some of these results are doubtful; see the notes after them.", "structure": {"cell": {"a": 6.921, "c": 18.58}, "sites": [["Ag", "3a", 0, 0, 0], ["Ag", "3a", 0, 0, 0.4936], ["Pb", "3a", 0, 0, 0.1982], ["Hg", "3a", 0, 0, 0.6956], ["Cl", "9b", 0.0213, 0.7121, 0.5985], ["Cl", "9b", 0.0132, 0.3436, 0.7608]], "relaxed_in": "r²SCAN+rVV10", "starting_structure": "a calculated one from the Alexandria database"}, "values": {"electron_mass_mₑ": 1.6, "electron_masses_by_direction_mₑ": {"in the ab plane": 1.8, "along c": 1.3}, "electron_density_of_states_mass_mₑ": 3.6, "effective_density_of_conduction_states_at_300_K_per_cm3": 1.7e+20, "conduction_bottom_at": "zone-boundary point k = (0.5, 0, 0.5)", "distance_to_the_next_conduction_band_eV": 1.67, "hole_mass_mₑ": 1.8, "hole_masses_by_direction_mₑ": {"in the ab plane": 1.9, "along c": 1.5}, "hole_density_of_states_mass_mₑ": 7.7, "effective_density_of_valence_states_at_300_K_per_cm3": 5.4e+20, "valence_top_at": "zone-boundary point k = (0, 0.5, 1)", "distance_to_the_next_valence_band_eV": 0.0}, "ground_state": {"method": "r²SCAN+rVV10", "program": "dft", "energy_above_hull_meV_per_atom": 47, "magnetic_order": "none"}, "notes_on_the_results": {"notes": ["With spin–orbit coupling the valence top is at Γ, so the holes' masses may differ from these."]}, "run_times": {"this_property": ["r²SCAN+rVV10 single point with band energies (10 atoms, 50 k-points, bands at 40 k-points): 33 s on 4 vCPUs (Intel Xeon).", "r²SCAN+rVV10 single point with band energies, 4 runs (10 atoms, 50 k-points): from 25 s (bands at 261 k-points) to 48 s (bands at 320 k-points) on 16 vCPUs (Intel Xeon), summing to 2.3 min.", "BoltzTraP2, band interpolation and Boltzmann transport (10 atoms, 3 bands, 553 irreducible k-points): 5 s on 4 vCPUs (Intel Xeon).", "Together these used 39 vCPU-minutes."]}}